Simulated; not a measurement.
{"formula": "Ca3SnO", "space_group": "Pm-3m", "property": "point defect", "of": {"defect": "O vacancy"}, "method": {"name": "DD-RSH-CAM supercell at one k-point, with the atoms held where r²SCAN left them after a search in PBEsol, and corrected for its size", "program": "VASP 6.6.1, with our DFT code for the band gap and the permittivities, and pydefect 0.10.1 for the correction", "known_error": "Seven anion vacancies' levels were 0.2 eV from measured ones on average."}, "notes": ["In our tests on nine oxides of Zn, Cd or main-group metals, DD-RSH-CAM's gap was always wider than the measured one, by 0.7 eV on average. So this gap may be too wide, and levels may lie nearer one edge or both than is given.", "The values leave out spin–orbit coupling.", "The remaining notes are on the crystal's structure and ground state.", "With spin–orbit coupling a gap in r²SCAN is usually too narrow, so it needn't be nearer the real one than the gap without."], "caution": "Some of these results are doubtful; see the notes after them.", "structure": {"cell": {"a": 4.817}, "sites": [["Ca", "3c", 0, 0.5, 0.5], ["Sn", "1a", 0, 0, 0], ["O", "1b", 0.5, 0.5, 0.5]], "relaxed_in": "r²SCAN", "starting_structure": "a measured one from the Crystallography Open Database"}, "values": {"host_band_gap_eV": 0.19, "stable_charges": [0], "further_charges_may_be_stable": true, "transition_levels": []}, "ground_state": {"method": "r²SCAN", "program": "our DFT code", "energy_above_hull_meV_per_atom": 0, "magnetic_order": "none"}, "notes_on_the_results": {"notes": ["Charges from +2 to 0 were calculated, in a supercell of 50 atoms whose images lie 10.8 Å apart. There, at one mean-value k-point, away from Γ, VASP relaxed five defect structures with PBEsol, and then, with r²SCAN, the best at each charge that the defect held. A relaxation stops, often at its first step in the second functional, once it is predicted to gain under 4 meV more in the first or 8 meV in the second, and that gain is counted. One that runs out of steps may have up to 50 meV left. The size correction (after Kumagai and Oba) uses a static permittivity of 26, from our DFT code's perturbation theory with r²SCAN. That functional gives this crystal a direct gap of only 0.14 eV, so the permittivity is a rough one, from a coarse k-mesh that avoids the points of high symmetry.", "VASP then ran DD-RSH-CAM on two of the defect's structures and on the perfect cell, with the atoms held. Those are the states that were stable in r²SCAN or might become so, and the hybrid hasn't tested any other charge. The valence-band top is the perfect cell's highest level, moved by r²SCAN's step from its k-point to the true top, and the gap of 0.2 eV is DD-RSH-CAM's by our DFT code. DD-RSH-CAM's share of exact exchange falls from 100% at short range to 5% at long range, which is the inverse of the crystal's electronic permittivity, and is half way between at 0.4 Å.", "The defect is neutral at every Fermi level, with no level found in the gap. No positive state was found to be stable in the gap (though the crossing (+1/0) lies only 0.09 eV inside the valence band). No negative state was found to be stable in the gap.", "Counting from the valence-band top, the study from r²SCAN's energies, in HSE06's gap of 0.4 eV, has no level in the gap.", "At a charge of 0, its 6 nearest Ca (at first 2.41 Å away) move about 0.1 Å outwards.", "No run was made at a negative charge, since the search stops where PBEsol shows no level of the defect's own for more electrons, so such a state isn't ruled out.", "The remaining notes are on the crystal's structure and ground state.", "In r²SCAN, a gap as narrow as this crystal's is often half the real one, or less."]}, "run_times": {"this_property": ["Our DFT code, r²SCAN DFPT permittivity and Born charges with their ground state, 2 runs (5 atoms): 31 s (5×5×5 k-mesh) and 4.3 min (500 k-points, 1,960-point non-uniform k-mesh for the field's response in a reduced basis) on 4 vCPUs (AMD EPYC).", "Our DFT code, RPA@r²SCAN dielectric matrix at one q-point with its ground state (5 atoms, 4 k-points, 1,003 empty bands, 150 eV screening cutoff): 6 s on 16 vCPUs (AMD EPYC).", "Our DFT code, DD-RSH-CAM single point (5 atoms, 128 k-points): 13 s on 16 vCPUs (AMD EPYC).", "Our DFT code, DD-RSH-CAM's screened stand-in single point with band energies, 4 runs (5 atoms, 128 k-points, bands at 2 k-points): 20 to 22 s each on 16 vCPUs (AMD EPYC), summing to 86 s.", "Our DFT code, HSE06 single point (5 atoms, 128 k-points): 9 s on 16 vCPUs (AMD EPYC).", "Our DFT code, HSE06 single point with band energies, 4 runs (5 atoms, 128 k-points, bands at 2 k-points): 16 to 19 s each on 16 vCPUs (AMD EPYC), summing to 69 s.", "Our DFT code, r²SCAN single point with band energies (5 atoms, 256 k-points, bands at 4 k-points): 5 s on 4 vCPUs (AMD EPYC).", "Our DFT code, r²SCAN DFPT Γ-point phonons with their ground state (5 atoms, 5×5×5 k-mesh): 1.7 min on 4 vCPUs (AMD EPYC).", "pydefect, finite-size charge corrections, 6 runs: 2 to 3 s each on 4 vCPUs, summing to 13 s.", "Its runs, timed or not, include those on the perfect crystal, and the semilocal search for the defect's structures."]}}